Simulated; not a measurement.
{"formula": "Sc2IrAgC", "space_group": "P4/mmm", "property": "electric field gradients and quadrupole couplings", "method": {"name": "r²SCAN", "program": "dft", "known_error": "These runs use's own PAW data, which differ from the ground state's."}, "notes": ["The gradients are for atoms at rest. Vzz is the tensor's principal value of largest size. A coupling is the size of eQVzz/h, for the isotope's tabulated quadrupole moment Q (Stone, IAEA, INDC(NDS)-0833, 2021).", "Spin–orbit coupling is left out, which can move the gradients at and beside Ir. In our tests it moved some heavy elements' by next to nothing, and Bi's in Bi₂Se₃ by over half."], "caution": "Some of these results are doubtful; see the notes after them.", "values": {"sites": {"Sc": {"Vzz_1e21_V_per_m2": -6.99, "asymmetry": 0.48, "isotope": "45Sc", "quadrupole_coupling_size_MHz": 37.2, "highest_NQR_line_MHz": 7.78}, "Ir": {"Vzz_1e21_V_per_m2": -59.2, "asymmetry": 0.0, "Vzz_axis": "along c (towards a neighbouring C)", "isotope": "191Ir", "quadrupole_coupling_size_MHz": 1167, "highest_NQR_line_MHz": 584}, "Ag": {"Vzz_1e21_V_per_m2": -2.13, "asymmetry": 0.0}, "C": {"Vzz_1e21_V_per_m2": -2.6, "asymmetry": 0.0}}}, "structure": {"cell": {"a": 4.614, "c": 3.842}, "sites": [["Sc", "2e", 0, 0.5, 0.5], ["Ir", "1a", 0, 0, 0], ["Ag", "1c", 0.5, 0.5, 0], ["C", "1b", 0, 0, 0.5]], "relaxed_in": "r²SCAN", "starting_structure": "a calculated one from the Alexandria database"}, "ground_state": {"method": "r²SCAN", "program": "dft", "energy_above_hull_meV_per_atom": 90, "magnetic_order": "none"}, "notes_on_the_results": {"notes": ["By Löwdin's projections in the DFT code, Ir's d orbitals hold 7.81 electrons, and dxy + dx²−y² − (dxz + dyz)/2 − dz² is +0.59, with z along the axis of Vzz. These counts move charge from anions to cations, so they compare only between sites with like neighbours, and to about 0.03 electron. A positive imbalance makes Vzz more positive, but uneven p orbitals, which aren't counted, often outweigh it.", "The gradient at Ir is less sure than the known error says.", "At Sc, Ag and C, a coarser mesh of k-points may change the gradient by up to a quarter, or by 0.04 × 10²¹ V/m² where it is small."]}, "run_times": {"this_property": ["r²SCAN single point with electric field gradients (5 atoms, 4,732 k-points): 64 s on 4 vCPUs (Intel Xeon).", "r²SCAN single point with electric field gradients on a coarser k-mesh as a check (5 atoms, 2,156 k-points): 41 s on 4 vCPUs (Intel Xeon).", "r²SCAN single point (5 atoms, 1,024 k-points): 12 s on 4 vCPUs (AMD EPYC).", "Together these used 7.8 vCPU-minutes."]}}